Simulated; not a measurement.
{"formula": "Rb4Ce3BiS8", "space_group": "R-3m", "property": "magnetic ordering temperature, exchange couplings and magnons", "method": {"name": "r²SCAN linear response, with a classical Monte Carlo", "program": "The DFT code and UppASD 6.0.2", "known_error": "Our tests had too few crystals with such spins to give its error."}, "notes": ["These values belong to the calculated collinear order, which may well not be the real one, and another order would have others.", "The spins are turned slightly, with all the electrons free to relax, and the energy is mapped on E = −Σ J e·e over pairs of unit vectors, so a positive J favours parallel spins.", "The response is on a k-mesh of 64 points, with 172 empty bands and a smearing of 0.05 eV.", "The Curie–Weiss temperature is much rougher than an ordering temperature, and can have the wrong sign where couplings compete.", "With the same couplings, quantum spins S would have mean-field and Curie–Weiss temperatures (S + 1)/S times as large as these classical ones.", "The remaining notes are on the crystal's structure and ground state.", "r²SCAN leaves the 4f electron of trivalent Ce at the Fermi level, which can make an insulator a metal. A partly filled 4f shell has several states in r²SCAN, and a calculation can end in one that is up to 0.1 eV per atom above the lowest.", "The ground state's two gaps alone don't show whether spin–orbit coupling has inverted the bands.", "With spin–orbit coupling a gap in r²SCAN+rVV10 is usually too narrow, unless the bands are inverted, so it needn't be nearer the real one than the gap without.", "r²SCAN+rVV10 can choose the wrong magnetic order, or give one to a crystal that really has none."], "caution": "Some of these results are doubtful; see the notes after them.", "structure": {"cell": {"a": 8.436, "c": 22.819}, "sites": [["Rb", "3a", 0, 0, 0], ["Rb", "9e", 0.5, 0, 0], ["Ce", "9d", 0.5, 0, 0.5], ["Bi", "3b", 0, 0, 0.5], ["S", "6c", 0, 0, 0.2331], ["S", "18h", 0.1677, 0.8323, 0.0997]], "relaxed_in": "r²SCAN+rVV10", "starting_structure": "a calculated one from the Alexandria database"}, "values": {"curie_temperature_K": null}, "ground_state": {"method": "r²SCAN+rVV10", "program": "dft", "energy_above_hull_meV_per_atom": 0, "magnetic_order": "ferrimagnetic", "kind_of_order_is_decided_in_this_method": false}, "notes_on_the_results": {"notes": ["Because of the f moments of Ce, none of the figures below is given as a value.", "In this calculation it is an insulator. Its spins are Ce 1.00 μB, with what they induce around them. Spin–orbit coupling is left out, and the functional describes the f moments of Ce badly, so what follows may be far from the truth.", "The chief couplings in meV, each with the first atom's number of such neighbours and how their spins lie: Ce–Ce −0.05 (4 at 4.22 Å, 67% opposed), +0.03 (4 at 7.31 Å, 67% opposed), −0.01 (6 at 8.44 Å, parallel).", "All of one atom's couplings add up to: Ce −0.03 meV. In such a sum each counts as positive where it favours this order. The model fades them out between 7 and 14 Å, and each sum is of the faded ones, though the chief couplings are given whole. Pairs that the crystal's symmetry relates have different couplings in this order, which no Heisenberg model on a rigid lattice would give. The couplings are therefore averaged, and then add up to: Ce −0.03 meV. In the model, parallel spins lie 0.05 meV per spin above this order, with the structure held.", "Cooled in UppASD, the model ends in a spiral or canted state, 0.13 meV per spin below this order. In that state the Ce–Ce pairs at 4.22 Å that are parallel in this order have a mean cosine of −0.50, and the Ce–Ce pairs at 7.31 Å that are opposed in this order have a mean cosine of +1.00. That is for the averaged couplings. With those that were calculated, a small turn lowers this order's energy markedly, so a canted state or another order may lie lower.", "In a classical Monte Carlo (UppASD) the cooled state orders at 0.38 K, against 0.86 K in mean field. That state isn't the collinear order that was calculated. Couplings from small turns may not hold so far from the calculated order, so they suggest only that turning some spins would lower it. In one direction its order has next to no stiffness, since its layers or chains are hardly coupled or since couplings cancel, and a lone layer or chain of such spins never quite orders. So the Monte Carlo's figure is only an estimate: the temperature at which the order spreads across the finite sample that was simulated, or across one of its layers. Whether and where the real crystal orders would depend on its anisotropy and on quantum fluctuations, which are left out. The Curie–Weiss temperature is −0.47 K for these classical spins. In a ferrimagnet the Curie–Weiss temperature describes only the susceptibility far above the transition, and says little about the transition itself.", "In our tests this response put near neighbours' couplings up to about 4 meV too far in favour of the order that it started from. With couplings as weak as these, that can decide whether the order is stable, and raise its temperature and its magnons' energies and speeds.", "The remaining notes are on the crystal's structure and ground state.", "The magnetic order is undecided, since the states that were compared may fill their orbitals differently.", "Beside the open 4f shell of trivalent Ce, the gap in r²SCAN+rVV10 usually opens at the 4f levels, and one of this size was typically a third of HSE06's in our tests."]}, "run_times": {"this_property": ["r²SCAN single point (16 atoms, 50 k-points, spin-polarised, light settings): 60 s on 16 vCPUs (Intel Xeon).", "r²SCAN single point with exchange couplings (16 atoms, 4×4×4 k-mesh, spin-polarised): 7.0 min on 32 vCPUs (Intel Xeon).", "UppASD, classical Heisenberg Monte Carlo temperature scan with the model's ground state (3 spins and 99 couplings per cell, supercells of some thousands of spins): 1.8 min on 16 vCPUs (AMD EPYC).", "Together these used 4.5 vCPU-hours."]}}